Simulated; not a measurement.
{"formula": "ZrBe", "space_group": "Cmcm", "property": "a calculation that gave no result", "of": {"calculation": "magnetocrystalline anisotropy", "settings": {"functional": "r2SCAN", "self-consistent": false}}, "method": {"name": "magnetocrystalline anisotropy, for the crystal as relaxed in r²SCAN", "program": "dft"}, "notes": ["The remaining notes are on the crystal's structure and ground state.", "r²SCAN can give a metal moments that are too large, or that the real one lacks, and can choose the wrong order."], "caution": "The crystal's structure or ground state is in some doubt; see the notes after the results.", "structure": {"cell": {"a": 3.348, "b": 10.267, "c": 3.778}, "sites": [["Zr", "4c", 0, 0.1495, 0.25], ["Be", "4c", 0, 0.441, 0.25]], "relaxed_in": "r²SCAN", "starting_structure": "a calculated one from the Open Quantum Materials Database"}, "ground_state": {"method": "r²SCAN", "program": "dft", "energy_above_hull_meV_per_atom": 64, "magnetic_order": "antiferromagnetic", "kind_of_order_is_decided_in_this_method": false}, "notes_on_the_results": {"notes": ["The anisotropy is not settled, since the spins' response to spin–orbit coupling could not be solved.", "The remaining notes are on the crystal's structure and ground state.", "Another structure of this formula, one built by analogy with a form of ZrZn, in space group Pm-3m, lies 32 meV per atom below the crystal.", "The magnetic order is undecided, since the lowest states are too close to rank with confidence."]}, "run_times": {"this_calculation": ["r²SCAN single point with force-theorem magnetic anisotropy, stopped by an error (8 atoms, 324 k-points, spin-polarised): 27 s on 16 vCPUs (AMD EPYC)."]}}